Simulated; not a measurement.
{"formula": "MgCr2F12", "space_group": "P-1", "property": "orbital make-up of the electronic states", "method": {"name": "r²SCAN+U+rVV10 (U = 1 eV on Cr), with Löwdin's projections of the states", "program": "our DFT code", "known_error": "In our tests on eleven compounds of Cr to Ni, VASP's U, which acts on other orbitals than our DFT code's, gave the d states 1 to 9 points more of the valence edge, in one made the lowest empty state another band's, and moved the d states' centre up by up to 0.4 eV and the anion's p down by up to 0.6 in the five where those were compared, while another choice of orbitals often changes a share by 10 to 60% of itself."}, "notes": ["Our DFT code projects the states on free atoms' orbitals, made orthogonal by Löwdin's method, and our own script averages over energy, so counts and shares are approximate.", "A shell's centre is the mean energy of the middle 80% of its filled states, over all its element's atoms, and its marks are the means around their 10% and 90% points. Its count includes its share of the bonds, so a formally empty shell has one too.", "What a shell has below the lowest energy that is counted, as in the 2s bands of N, O and F, is left out, so its count can be short.", "Energies are from the valence-band top, and states are counted down to −12 eV. A shell may have gaps between its marks, so its centre is a mean and needn't be a level. Weight in a distant band can pull a mark far out, and the centre too.", "The U lowers the filled states of the shell that it acts on and raises the empty ones, so these figures depend on its size.", "The shares of the highest filled and the lowest empty state are means over any states that are degenerate with them. Those within 0.3 eV can differ, since a flatter band nearby can outweigh that state.", "The rest of the states lies in shells that aren't named, such as most elements' outer s, or in no orbital, as between the atoms. Most metals' empty p shells aren't projected on, so their neighbours' counts and shares take in part of that weight.", "The remaining notes are on the crystal's structure and ground state.", "In our tests on five chlorides and bromides, the gap in r²SCAN with a U was up to 1.5 eV too narrow. We have tested no fluoride, whose gap may be several eV too narrow.", "r²SCAN+U+rVV10 can choose the wrong magnetic order, or give one to a crystal that really has none."], "caution": "The crystal's structure or ground state is in some doubt; see the notes after the results.", "structure": {"cell": {"a": 4.826, "b": 5.137, "c": 8.363, "alpha": 74.29, "beta": 89.72, "gamma": 63.17}, "sites": [["Mg", "1a", 0, 0, 0], ["Cr", "2i", 0.2661, 0.5094, 0.7357], ["F", "2i", 0.0092, 0.7369, 0.8632], ["F", "2i", 0.0072, 0.2719, 0.4403], ["F", "2i", 0.072, 0.2725, 0.8034], ["F", "2i", 0.4337, 0.7437, 0.7068], ["F", "2i", 0.4533, 0.7403, 0.0701], ["F", "2i", 0.5025, 0.2625, 0.6337]], "relaxed_in": "r²SCAN+U+rVV10 (U = 1 eV on Cr)", "starting_structure": "a calculated one from the Materials Project"}, "values": {"filled_shells": {"Cr 3d": {"electrons_per_atom": 3.6, "centre_eV": -4.57, "lower_mark_eV": -5.7, "upper_mark_eV": -0.8}, "F 2p": {"electrons_per_atom": 5.5, "centre_eV": -3.08, "lower_mark_eV": -5.2, "upper_mark_eV": -1.6}}, "shares_within_0.3_eV_of_the_valence_band_top_percent": {"F 2p": 49, "Cr 3d": 47, "the rest": 4}, "shares_within_0.3_eV_of_the_conduction_band_bottom_percent": {"Cr 3d": 61, "F 2p": 35, "the rest": 4}, "shares_of_the_highest_filled_state_percent": {"F 2p": 51, "Cr 3d": 46, "the rest": 3}, "shares_of_the_lowest_empty_state_percent": {"Cr 3d": 63, "F 2p": 32, "the rest": 5}, "other_spins_edge_below_the_valence_band_top_eV": 1.43, "other_spins_edge_above_the_conduction_band_bottom_eV": 0.89, "top_and_bottom_have_opposite_spins": false}, "ground_state": {"method": "r²SCAN+U+rVV10", "program": "our DFT code", "energy_above_hull_meV_per_atom": 0, "magnetic_order": "ferromagnetic", "kind_of_order_is_decided_in_this_method": false}, "notes_on_the_results": {"notes": ["The remaining notes are on the crystal's structure and ground state.", "The magnetic order is undecided, since the lowest states are too close to rank with confidence.", "The gap depends on the order: in r²SCAN+U+rVV10 and on the same k-points, another state, with opposed spins and no net moment, has a gap that is 0.06 eV wider.", "The electrons with a U may settle in several states, and this is the lowest that a search found in this cell."]}, "run_times": {"this_property": ["Our DFT code, r²SCAN+U+rVV10 single point with density of states (15 atoms, 196 k-points, 1,183-point k-mesh for the density of states, spin-polarised): 99 s on 16 vCPUs (AMD EPYC)."]}}